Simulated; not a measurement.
{"formula": "Co5Al4Si", "space_group": "P4/mmm", "property": "orbital make-up of the electronic states", "method": {"name": "r²SCAN, with Löwdin's projections of the states", "program": "our DFT code", "known_error": "In our tests on 61 crystals, our DFT code and VASP agreed within 0.05 eV on a centre and 1 point on a share nine times in ten, but another choice of orbitals often changes a share by 10 to 60% of itself, and typically moves a centre by 0.1 eV, or by 0.3 for an early metal's d and 0.7 for a metal's p."}, "notes": ["Our DFT code projects the states on free atoms' orbitals, made orthogonal by Löwdin's method, and our own script averages over energy, so counts and shares are approximate.", "A shell's centre is the mean energy of the middle 80% of its filled states, over all its element's atoms, and its marks are the means around their 10% and 90% points. Its count includes its share of the bonds, so a formally empty shell has one too.", "Energies are from the Fermi level, and states are counted down to −12 eV, or −17 for Al 3p and Si 3p. A shell may have gaps between its marks, so its centre is a mean and needn't be a level. Weight in a distant band can pull a mark far out, and the centre too.", "Densities of states are of both spins, and are converged to about 5%, except beside narrow peaks and in dips. Those at the Fermi level are averaged over about 0.1 eV, so beside a steep edge they take in its tail.", "The rest of the states lies in shells that aren't named, such as most elements' outer s, or in no orbital, as between the atoms. Most metals' empty p shells aren't projected on, so their neighbours' counts and shares take in part of that weight.", "The remaining notes are on the crystal's structure and ground state.", "r²SCAN puts the magnetic metals Cr, Fe and Co too low in energy beside many of their compounds, so one that has been made can seem unstable, most of all where that element is among its competing phases.", "r²SCAN can give a metal moments that are too large, or that the real one lacks, and can choose the wrong order."], "caution": "The crystal's structure or ground state is in some doubt; see the notes after the results.", "values": {"filled_shells": {"Co 3d": {"electrons_per_atom": 8.1, "centre_eV": -2.1, "lower_mark_eV": -4.3, "upper_mark_eV": -1.0}, "Al 3p": {"electrons_per_atom": 2.3, "centre_eV": -4.54, "lower_mark_eV": -8.6, "upper_mark_eV": -1.6}, "Si 3p": {"electrons_per_atom": 2.9, "centre_eV": -5.41, "lower_mark_eV": -9.4, "upper_mark_eV": -1.9}}, "states_at_the_fermi_level_per_eV_per_atom": 0.31, "mean_states_per_eV_per_atom_in_ranges_from_the_fermi_level": {"−1.5 to 0 eV": 0.93, "−0.3 to 0 eV": 0.33, "0 to 0.3 eV": 0.3, "0 to 1.5 eV": 0.42}, "shares_at_the_fermi_level_percent": {"Co 3d": 69, "Al 3p": 16, "Si 3p": 4, "the rest": 10}, "states_at_the_fermi_level_per_eV_per_atom_of_its_element": {"Co 3d": 0.43, "Al 3p": 0.13, "Si 3p": 0.13}}, "structure": {"cell": {"a": 2.806, "c": 14.143}, "sites": [["Co", "1a", 0, 0, 0], ["Co", "2g", 0, 0, 0.202], ["Co", "2g", 0, 0, 0.4081], ["Al", "2h", 0.5, 0.5, 0.1015], ["Al", "2h", 0.5, 0.5, 0.3022], ["Si", "1d", 0.5, 0.5, 0.5]], "relaxed_in": "r²SCAN", "starting_structure": "a calculated one from the Alexandria database"}, "ground_state": {"method": "r²SCAN", "program": "our DFT code", "energy_above_hull_meV_per_atom": 15, "magnetic_order": "ferromagnetic", "kind_of_order_is_decided_in_this_method": false}, "notes_on_the_results": {"notes": ["Within 1.5 eV of the Fermi level the density of states, per eV and atom and averaged over about 0.1 eV, is highest (2.39) at the lower end of that range. Within 1.5 eV of the Fermi level it is lowest (0.30) at +0.15 eV.", "The remaining notes are on the crystal's structure and ground state.", "The magnetic order is undecided, since the lowest states are too close to rank with confidence."]}, "run_times": {"this_property": ["Our DFT code, r²SCAN single point with density of states (10 atoms, 507 k-points, 2,645-point k-mesh for the density of states, spin-polarised): 35 s on 16 vCPUs (AMD EPYC)."]}}